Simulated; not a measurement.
{"formula": "Si3N4", "space_group": "P31c", "property": "a dopant's or impurity's charge states, levels and formation energy", "of": {"defect": "Sn on Si's site", "site": ["Si", "6c", 0.082, 0.5124, 0]}, "series": ["Guests on Si's site in Si3N4 (P31c)", "Sn on Si's site in different crystals"], "results": {"r²SCAN": {"method": {"name": "r²SCAN supercell at one k-point, searched from several starting structures in PBEsol, corrected for its size, and set against HSE06's band edges, with the energies of the states that are stable or nearly so from a larger supercell of 168 atoms", "program": "VASP 6.6.1 for the supercells and the alignment of the band edges, and our DFT code for the host's permittivities, gap in HSE06 and competing phases, with our own scripts for the search, the relaxations and the size correction", "known_error": "As it's run here, against 16 measured levels of s and p elements on a site (12 in Si or Ge), this method was 0.09 eV off on average, or 7% of the gap (34% at worst), where guessing mid-gap is 31% off. That passed our mark. It gave no value for 2 more. The tests of the method as it's run here weren't blind: the calculation, and our rules for which values count, were refined after results on those cases had been seen, though nothing was fitted to them. Formation energies were checked only for 8 interstitial 3d metals in Si, and were 0.43 eV (16%) from measured ones on average, and mostly too low.", "formation_energies": "They are VASP's, all lowered by 0.06 eV, which is our DFT code's difference from it on single points at a charge of 0, each with its own elements. That is because VASP's PAW files here are lighter."}, "values": {"host_band_gap_in_HSE06_eV": 6.13, "stable_charges": [0, -2], "transition_levels": [{"charges": "0/-2", "above_valence_band_eV": 4.5, "below_conduction_band_eV": 1.64}], "formation_energy_with_fermi_level_at_valence_band_top_eV": {"0": 2.76, "-1": 7.94, "-2": 11.75, "-3": 18.46, "-4": 24.22}, "formation_energy_with_fermi_level_in_mid_gap_eV": 2.76, "growth_for_these_energies": {"favours_the_defect": "most", "chemical_potentials_from_elements_at_0_K_eV": {"Sn": 0.0, "Si": -1.6}, "in_equilibrium_with": ["N₂ gas at 1000 K and 1 bar", "elemental Sn"]}, "further_charges_may_be_stable": true}, "bader_charges": {"method": "Bader's partition of r²SCAN's density in our DFT code, on VASP's structures and spins, in units of e. They are usually much smaller than formal charges.", "by_the_cell's_charge": {"0": {"guest": 2.24, "atom_that_it_replaces": 3.21, "nearest_neighbours": [{"element": "N", "count": 4, "mean_charge": -2.18, "in_the_perfect_crystal": -2.41}]}, "−2": {"guest": 1.23, "atom_that_it_replaces": 3.21, "nearest_neighbours": [{"element": "N", "count": 3, "mean_charge": -2.26, "in_the_perfect_crystal": -2.41}]}}}, "second_code": {"method": "Our DFT code repeated the stable states in r²SCAN as single points on VASP's structures and spins, with its own PAW files and its own energies of the elements. It then searched each for a lower electronic state, with the spin free and the atoms held. The structures, the band edges, any change in a larger supercell and any hydrogen-like estimate are taken from the first calculation, so those aren't checked. For a localised carrier only the closed shell at its structure was repeated, since its energy is taken from that.", "levels_above_valence_band": {"(0/−2)": {"VASP_eV": 4.5, "dft_eV": 4.48, "difference_as_percent_of_the_gap": -0.2}}, "formation_energy_from_the_elements_in_mid_gap": {"VASP_eV": 4.42, "dft_eV": 4.36, "difference_as_percent": -1.4}, "search_by_charge": {"0": "It found no state more than 0.05 eV lower.", "−2": "It found no state more than 0.05 eV lower."}}, "g0w0": {"method": "Our DFT code ran G₀W₀ from r²SCAN, without spin–orbit coupling, on the host's own cell, with a k-mesh of 3×2×2, and on the defect's closed shells, with the supercell's 84 sites and one k-point. A closed shell's quasiparticle gives the level with the atoms held, and our own code corrects that for the cell's size, taking its charge as a point. VASP's energy of the relaxation that follows is added where an electron leaves, and subtracted where one arrives. A level that takes several electrons at once is the mean of its steps. These levels weren't converged in the cell's size or checked against measurements, and a d or f level can depend strongly on the functional from which G₀W₀ starts.", "host's_gap_eV": 6.94, "levels": {"(0/−2)": {"r²SCAN's_level_as_percent_of_HSE06's_gap": 73, "G₀W₀'s_level_above_its_valence_band_eV": 4.8, "as_percent_of_its_gap": 69, "steps": [{"from_charge": 0, "to_charge": -1, "G₀W₀'s_level_with_the_atoms_held_eV": 6.86, "r²SCAN's_relaxation_energy_eV": 1.19, "change_in_a_larger_supercell_eV": -0.02}, {"from_charge": -2, "to_charge": -1, "G₀W₀'s_level_with_the_atoms_held_eV": 2.85, "r²SCAN's_relaxation_energy_eV": 1.16, "change_in_a_larger_supercell_eV": -0.05}]}}}}, "HSE06": {"method": {"name": "HSE06 supercell at one k-point, with the atoms relaxed from where r²SCAN left them after a search in PBEsol, and corrected for its size, with r²SCAN's changes of energy in a larger supercell of 168 atoms", "program": "Our DFT code, after the semilocal runs in VASP 6.6.1, with our own scripts for the search, the relaxations and the size correction", "known_error": "As it's run here, against 18 measured levels of s and p elements on a site (13 in Si or Ge), this method was 0.08 eV off on average, or 9% of the gap (36% at worst), and mostly too high, where guessing mid-gap is 32% off. That passed our mark. The tests of the method as it's run here weren't blind: the calculation, and our rules for which values count, were refined after results on those cases had been seen, though nothing was fitted to them."}, "values": {"host_band_gap_eV": 6.13, "stable_charges": [0, -2, -4], "further_charges_may_be_stable": true, "transition_levels": [{"charges": "0/-2", "above_valence_band_eV": 4.5, "below_conduction_band_eV": 1.63}, {"charges": "-2/-4", "above_valence_band_eV": 6.0, "below_conduction_band_eV": 0.13}]}}, "DD-RSH-CAM": {"method": {"name": "DD-RSH-CAM supercell at one k-point, with the atoms relaxed from where r²SCAN left them after a search in PBEsol, and corrected for its size, with r²SCAN's changes of energy in a larger supercell of 168 atoms", "program": "Our DFT code, after the semilocal runs in VASP 6.6.1, with our own scripts for the search, the relaxations and the size correction", "known_error": "As it's run here, against 16 measured levels of s and p elements on a site (13 in Si or Ge), this method was 0.10 eV off on average, or 10% of the gap (42% at worst), and mostly too high, where guessing mid-gap is 31% off. That passed our mark. It gave no value for 2 more. The tests of the method as it's run here weren't blind: the calculation, and our rules for which values count, were refined after results on those cases had been seen, though nothing was fitted to them."}, "values": {"host_band_gap_eV": 7.26, "stable_charges": null, "transition_levels": [{"charges": "+1/0", "above_valence_band_eV": null, "below_conduction_band_eV": null}, {"charges": "0/-2", "above_valence_band_eV": 5.31, "below_conduction_band_eV": 1.95}, {"charges": "-2/-4", "above_valence_band_eV": 6.71, "below_conduction_band_eV": 0.55}]}}}, "formation_energy_from_the_elements_in_mid_gap": {"about": "The guest comes from its element at 0 K, and any atom that it replaces returns to its own, so no compound limits their chemical potentials. The Fermi level is in the middle of HSE06's gap, and each method has its own lowest charge there. The elements have r²SCAN's structures and magnetic orders in each method, but for weak moments and moves worth under 0.05 eV, and any change that r²SCAN found in a larger supercell is added in each. Unless it's noted otherwise, the r²SCAN and rev-vdW-DF2 values are VASP's, shifted by our DFT code's difference from it on single points in r²SCAN. The HSE06 value comes from the same code and supercells as its levels, with no dispersion forces. The rev-vdW-DF2 value comes from single points in VASP on r²SCAN's structures and spins, at each charge within 0.5 eV of the lowest in r²SCAN. HSE06's and rev-vdW-DF2's formation energies haven't been checked against measurements.", "r²SCAN": {"program": "VASP, shifted towards our DFT code", "charge": 0, "energy_eV": 4.36}, "HSE06": {"program": "our DFT code", "charge": 0, "energy_eV": 4.36, "by_charge_with_fermi_level_at_valence_band_top_eV": {"0": 4.36, "−2": 13.36, "−4": 25.36}}, "rev-vdW-DF2": {"program": "VASP, shifted towards our DFT code", "charge": 0, "energy_eV": 4.39}, "agreement": {"on_the_sign": "they agree", "spread_eV": 0.03, "spread_as_percent_of_the_mean_size": 1}}, "explaining_quantities": {"about": "These are for the first supercell, and the charges that came out stable, except those whose energy is only an estimate. Each functional relaxes from the last one's structure, and stops once it's predicted to gain under 8 meV more (16 in r²SCAN, after its first step), so distances may be a few hundredths of an Å off its own minimum, or still the last one's. One k-point can split bonds that should be equal, by as much as 6% for a soft centre in a narrow gap, and so a splitting of that size doesn't show a real distortion. A guest's move off its site may be false too. Orbitals are Kohn–Sham ones at the supercell's one k-point, which misses the band edges, and count from that functional's own valence-band top with no correction for the cell's charge, so they aren't transition levels. The nearest atoms needn't all be bonded.", "host_band_edges_on_r²SCAN's_structure_with_the_mean_potentials_aligned": {"r²SCAN": {"valence_band_top_eV": 0.0, "conduction_band_bottom_eV": 5.33}, "HSE06": {"valence_band_top_eV": -0.71, "conduction_band_bottom_eV": 5.42}}, "host_static_permittivity_in_r²SCAN_principal_values": [7.6, 7.8, 7.8], "r²SCAN": {"moments_and_shares": "within VASP's atomic spheres", "nearest_atoms_of_the_replaced_atom_Å": {"N": [1.73, 1.74, 1.74, 1.75]}, "by_charge": {"+1": {"is_settled": false, "nearest_atoms_Å": {"N": [1.94, 1.98, 1.98, 2.05]}, "guest_off_its_site_Å": 0.15, "largest_move_of_a_host_atom_Å": 0.33, "percent_of_the_trapped_carrier_on_the_guest": 2}, "0": {"no_atom_moved_in_this_functional": true, "nearest_atoms_Å": {"N": [1.95, 1.98, 1.99, 1.99]}, "guest_off_its_site_Å": 0.1, "largest_move_of_a_host_atom_Å": 0.31, "the_cell's_moment_μB": 0, "highest_filled_orbital": {"eV": -0.1, "percent_on_the_guest": 0}, "lowest_empty_orbital": {"percent_on_the_guest": 36}}, "-2": {"nearest_atoms_Å": {"N": [2.14, 2.17, 2.21, 2.65]}, "guest_off_its_site_Å": 1.82, "largest_move_of_a_host_atom_Å": 0.26, "the_cell's_moment_μB": 0, "highest_filled_orbital": {"eV": 1.85, "percent_on_the_guest": 50}, "lowest_empty_orbital": {"eV": 5.66, "percent_on_the_guest": 15}}}}, "HSE06": {"moments_and_shares": "Hirshfeld's and Voronoi's, in our DFT code", "nearest_atoms_of_the_replaced_atom_Å": {"N": [1.73, 1.74, 1.74, 1.75]}, "by_charge": {"0": {"nearest_atoms_Å": {"N": [1.95, 1.97, 1.98, 1.99]}, "guest_off_its_site_Å": 0.1, "largest_move_of_a_host_atom_Å": 0.3, "the_cell's_moment_μB": 0, "highest_filled_orbital": {"eV": -0.11, "percent_on_the_guest": 0}, "lowest_empty_orbital": {"eV": 6.12, "percent_on_the_guest": 19}}, "-2": {"nearest_atoms_Å": {"N": [2.16, 2.17, 2.22, 2.67]}, "guest_off_its_site_Å": 1.84, "largest_move_of_a_host_atom_Å": 0.26, "the_cell's_moment_μB": 0, "highest_filled_orbital": {"eV": 1.98, "percent_on_the_guest": 40}, "lowest_empty_orbital": {"eV": 6.42, "percent_on_the_guest": 10}}, "-4": {"nearest_atoms_Å": {"N": [2.09, 2.1, 2.15], "Si": [2.51, 2.56]}, "guest_off_its_site_Å": 0.51, "largest_move_of_a_host_atom_Å": 1.63, "the_cell's_moment_μB": 0, "highest_filled_orbital": {"eV": 3.25, "percent_on_the_guest": 15}, "lowest_empty_orbital": {"eV": 5.5, "percent_on_the_guest": 23}}}}, "DD-RSH-CAM": {"moments_and_shares": "Hirshfeld's and Voronoi's, in our DFT code", "nearest_atoms_of_the_replaced_atom_Å": {"N": [1.73, 1.74, 1.74, 1.75]}, "by_charge": {"+1": {"is_settled": false, "nearest_atoms_Å": {"N": [1.93, 1.97, 1.97, 2.06]}, "guest_off_its_site_Å": 0.16, "largest_move_of_a_host_atom_Å": 0.32, "the_cell's_moment_μB": 1, "moment_on_the_guest_μB": 0.03, "highest_filled_orbital": {"eV": -0.17, "percent_on_the_guest": 0}, "lowest_empty_orbital": {"eV": 2.08, "percent_on_the_guest": 2}}, "0": {"is_settled": false, "nearest_atoms_Å": {"N": [1.94, 1.97, 1.98, 1.99]}, "guest_off_its_site_Å": 0.09, "largest_move_of_a_host_atom_Å": 0.29, "the_cell's_moment_μB": 0, "highest_filled_orbital": {"eV": -0.12, "percent_on_the_guest": 0}, "lowest_empty_orbital": {"eV": 7.29, "percent_on_the_guest": 17}}, "-2": {"is_settled": false, "nearest_atoms_Å": {"N": [2.14, 2.15, 2.2, 2.68]}, "guest_off_its_site_Å": 1.79, "largest_move_of_a_host_atom_Å": 0.27, "the_cell's_moment_μB": 0, "highest_filled_orbital": {"eV": 2.35, "percent_on_the_guest": 42}, "lowest_empty_orbital": {"eV": 7.57, "percent_on_the_guest": 8}}, "-4": {"is_settled": false, "nearest_atoms_Å": {"N": [2.09, 2.09, 2.15], "Si": [2.52, 2.57]}, "guest_off_its_site_Å": 0.5, "largest_move_of_a_host_atom_Å": 1.63, "the_cell's_moment_μB": 0, "highest_filled_orbital": {"eV": 3.5, "percent_on_the_guest": 16}, "lowest_empty_orbital": {"eV": 6.58, "percent_on_the_guest": 23}}}}}, "structure": {"host": {"relaxed_in": "r²SCAN", "relaxed_by": "our DFT code", "cell": {"a": 7.753, "c": 5.62}, "sites": [["Si", "6c", 0.082, 0.5124, 0], ["Si", "6c", 0.0863, 0.8328, 0.2922], ["N", "2a", 0, 0, 0.2929], ["N", "2b", "1/3", "2/3", 0.9444], ["N", "6c", 0.0034, 0.6852, 0.0387], ["N", "6c", 0.0456, 0.3902, 0.2727]], "starting_structure": "a calculated one from the Materials Project"}, "defect_in_r²SCAN": {"supercell_vectors_Å": [[3.876, -6.714, 5.62], [-7.753, 0.0, 5.62], [-3.876, -6.714, -5.62]], "the_16_nearest_atoms_from_the_guest_by_charge_Å": {"+1, not settled": [["N", -0.29, -1.21, -1.49], ["N", 0.3, -0.79, 1.79], ["N", -1.38, 1.4, 0.27], ["N", 1.57, 1.29, -0.26], ["N", 2.56, -1.18, 0.25], ["Si", 1.76, -1.67, 1.74], ["Si", -2.21, 1.73, -1.17], ["Si", -0.94, -0.47, -2.89], ["N", -1.25, 1.22, -2.55], ["Si", -1.2, 2.3, 1.69], ["Si", -0.91, -0.43, 2.94], ["Si", -0.23, -2.88, -1.2], ["Si", 3.1, 0.46, 0.05], ["Si", 1.23, 2.99, 0.06], ["N", 0.38, 3.07, 1.56], ["N", -1.03, -3.34, 0.25]], "0": [["N", -0.39, -1.25, -1.45], ["N", 1.5, 1.24, -0.35], ["N", -1.45, 1.33, 0.29], ["N", 0.2, -0.86, 1.79], ["N", 2.47, -1.21, 0.27], ["Si", 1.68, -1.71, 1.75], ["Si", 2.96, 0.46, 0.05], ["Si", -2.28, 1.67, -1.14], ["Si", -1.02, -0.52, -2.86], ["Si", 1.15, 2.86, 0.06], ["N", -1.34, 1.17, -2.53], ["Si", -1.26, 2.25, 1.71], ["Si", -0.99, -0.48, 2.94], ["Si", -0.31, -2.92, -1.17], ["N", 0.29, 3.03, 1.57], ["N", -1.32, 1.22, 3.09]], "-2": [["N", 0.15, 2.14, 0.01], ["N", 1.34, -0.43, -1.66], ["N", 1.65, -0.11, 1.47], ["N", -0.93, -0.32, 2.46], ["N", 0.52, -2.66, -0.04], ["Si", 0.67, 0.34, 2.74], ["Si", 1.34, -2.1, -1.5], ["Si", -0.62, 2.51, -1.4], ["N", -2.12, 1.58, -1.53], ["Si", 0.68, 0.3, -3.02], ["Si", -1.16, -3.12, -0.22], ["Si", 0.38, 3.01, 1.41], ["N", -1.98, -2.31, -1.52], ["N", 0.24, 2.0, -2.82], ["N", -0.92, -0.35, -3.32], ["N", -2.64, 1.81, 1.34]]}}}, "notes": {"on all the methods": ["Charges from +2 to −4 were calculated, in a supercell of 84 atoms whose images lie 9.6 Å apart. There, at one mean-value k-point, away from Γ, VASP relaxed 130 defect structures with PBEsol, and then, with r²SCAN, the best at each charge that the defect held. A relaxation stops, often at its first step in the second functional, once it is predicted to gain under 4 meV more in the first or 8 meV in the second (16 after its first step), and that gain is counted. One that runs out of steps may have up to 50 meV left. The size correction (after Kumagai and Oba) uses a static permittivity of 7.6 to 7.8 by axis. Of the structures in PBEsol, 28 began from random distortions on the reported site, at charges of 0, −2 and −4. Where PBEsol left other forms near the best there, the lowest few were relaxed in r²SCAN too. Last, eight in PBEsol began from the best structure of a nearby charge, which led to a lower state at a charge of −3. That stage, with its finds carried to nearby charges, lowered the first supercell's own state by 0.15 eV at −3. Each of two sites of Si had its own search through the charges. The numbers here are for the site Si1, on which the defect costs least in r²SCAN, to within 0.1 eV, in mid-gap.", "The levels on the other site are only for information, and are from r²SCAN's energies in the first supercell, counted from HSE06's valence-band top.", "An electron that might trap itself beside it wasn't sought.", "Only the nearest neighbours are listed, so longer bonds may be left out.", "An element's sites are numbered in the order in which the structure lists them.", "Every value leaves out spin–orbit coupling, which in r²SCAN hardly changes the host's gap.", "The host was relaxed with its symmetry kept. On a coarser k-mesh that both codes took, VASP's gap with the supercell's PAW files differs from our DFT code's in HSE06 by +0.006 eV (+0.1%), and in DD-RSH-CAM by +0.043 eV (+0.6%). The conduction-band bottom is set by our DFT code's gap, so depths below it from VASP's cells would change by as much against VASP's own.", "DD-RSH-CAM's share of exact exchange comes from the electronic permittivity in r²SCAN, and wasn't made self-consistent. Fitted to the screening in the random-phase approximation on r²SCAN's bands, its inverse range is 1.46 Å⁻¹.", "The search can still miss a lower structure. In 91 settled defects of a random sample, twelve further random starting structures at each charge that they held lowered the least energy at some Fermi level by over 0.1 eV in 11, in r²SCAN's first supercell. The median of those falls was 0.4 eV (17% of the gap), and the largest 1.9 eV. Counting unstable charges too, 27 of 424 states fell by over 0.1 eV. This record's values include no such further random structures.", "At a charge of −3, the search's last stage replaced its earlier state, for a gain of under 0.5 eV. That earlier state could still be the lower in a larger supercell or a hybrid.", "To scale any error here, 0.1 eV is 1.6% of this crystal's gap in HSE06. The tests and other runs of ours that the methods' notes cite mostly used earlier builds of the programs."], "on r²SCAN": ["Aligned by the mean electrostatic potential, HSE06's valence-band top lies 0.71 eV below r²SCAN's, and its conduction-band bottom 0.09 eV above r²SCAN's, whose gap is 5.33 eV with the supercell's settings. Unless it is said below, a deep level stays put while those edges move, so its depth changes by that edge's shift.", "With r²SCAN, VASP also relaxed the states that are stable or nearly so in a larger supercell, of 168 atoms whose images lie 13.4 Å apart, and corrected them likewise. That changed their energies by −0.01 eV at +1 with the hole trapped, −0.02 eV at 0, −0.04 eV at −1, −0.09 eV at −2 and −0.10 eV at −4. The results include those changes, while the structures are the first cell's. Any other charge takes the change of the nearest one that was repeated without a trapped carrier. Counting from the valence-band top, the first cell alone gave (+1/0) at 0.07 eV; (0/−2) at 4.53 eV. Not all of that is settled.", "The level (0/−2) takes more than one electron at once (negative U), and there the charge −1 lies 0.68 eV higher.", "At a charge of 0, it has 4 N at 1.95 to 1.99 Å, where Si had 4 N at 1.74 Å. At a charge of −2, it has 3 N at 2.14 to 2.21 Å, where Si had 4 N at 1.74 Å (of which 1 N is now 3.66 Å away), and lies 1.8 Å off the site. At a charge of +1 the defect has the localised hole. 62% of its orbital is on one N, with 16% in all on two more N nearby. The first N's 2 bonds to Si, of 1.71 Å, lengthen by 0.06 Å, and its bond to Sn, of 1.98 Å, lengthens by 0.07 Å.", "At a charge of −4 it or the atoms near it can rearrange, but the best such structure that was found misses being stable by 0.20 eV where it comes nearest: it has 3 N at 2.11 to 2.16 Å and 2 Si at 2.50 to 2.56 Å, where Si had 4 N at 1.74 Å (of which 1 N is now 2.77 Å away), and lies 0.5 Å off the site, and one N atom has moved 1.6 Å away from the defect's site.", "These further numbers aren't settled.", "A hole traps itself beside it by 0.05 eV, and in the perfect crystal by perhaps 0.29 eV, so the defect hardly binds it, and the energy and levels at a charge of +1 aren't counted.", "These numbers aren't settled, and are only for information. With the Fermi level at the valence-band top, the formation energy came out at 5.57 eV at a charge of +2 and 2.71 eV at +1. A localised carrier's energy is from an orbital of the distorted cell without it, and moves with its band edge from r²SCAN to HSE06. Counted from the valence-band top, the runs put the level (+1/0) at 0.05 eV.", "N₂ is taken as no richer than at 1000 K and 1 bar, and all else is at 0 K. With the Fermi level less than 0.26 eV below the conduction-band bottom its energy is below zero, so it would form until it had pushed the Fermi level back.", "The supercell's shape and volume were held, and the strain around this Sn reaches its images, so the formation energies may be too high or too low.", "The size correction reaches 2.8 eV in the first supercell, so the energy at a charge of −3 and −4 is less sure. HSE06 often makes so wide a gap too narrow, by a few tenths of an eV or, in the widest, by over 2 eV, so levels may lie further from one edge or both than is given, and one just inside the true gap may be missed. The edges' error also passes into the formation energies of charged states, and of those with a shallow or localised carrier.", "The search was cut short on the side of more negative charges, so one that isn't counted may be stable near the conduction band.", "The chemical potentials rest on energies at 0 K in r²SCAN, by our DFT code, of the elements, the host and any competing phases, each relaxed within its symmetry and searched for lower magnetic states in small cells. Those phases were picked from lists of known and predicted crystals by earlier calculations and learned potentials' estimates, so one may have been missed. Unmeasured cells that seem to be only the host with a little of the guest weren't counted."], "on HSE06": ["Our DFT code then relaxed the perfect cell and eight of the defect's structures in HSE06, on the same lattice. The perfect cell's atoms moved by up to 0.01 Å, which gained 0.01 eV, and the defect's structures were given the same moves beforehand. The valence-band top and the gap of 6.13 eV are HSE06's by our DFT code for the crystal's own cell, whose atoms were relaxed likewise, but on a k-mesh and with its symmetry kept. That hardly changed the gap.", "The study in r²SCAN has these doubts. A hole traps itself beside it by 0.05 eV, and in the perfect crystal by perhaps 0.29 eV, so the defect hardly binds it, and the energy and levels at a charge of +1 aren't counted. The hybrid started only from its structures, so a level beside a charge of +1 isn't settled here either.", "At each structure's end our DFT code searched for a lower electronic state, with the net spin free. The atoms were held in that search, so it can miss a state that is lower only once they have moved. For the states that count it found none more than 0.03 eV lower.", "With r²SCAN, VASP also relaxed the states that are stable or nearly so in a larger supercell, of 168 atoms whose images lie 13.4 Å apart, and corrected them likewise. That changed their energies by −0.01 eV at +1, −0.02 eV at 0, −0.04 eV at −1, −0.09 eV at −2 and −0.10 eV at −4. HSE06 wasn't run in that cell, and its energies at those charges are given the same changes. Any other charge takes the change of the nearest one that was repeated without a trapped carrier. Where its own hole is spread and not trapped, that state takes the change of the one without it.", "As the Fermi level rises through the gap, the defect's charge goes from 0 to −2, then −4. (0/−2) lies 4.50 eV above the valence-band top and 1.63 eV below the conduction-band bottom. It takes more than one electron at once (negative U), and there the charge −1 lies 0.69 eV higher. (−2/−4) lies 6.00 eV above the valence-band top and 0.13 eV below the conduction-band bottom. It takes more than one electron at once (negative U), and there the charge −3 lies 0.67 eV higher. No positive state was found to be stable in the gap (though the crossing (+1/0) lies only 0.35 eV inside the valence band).", "Counting from the valence-band top, the study from r²SCAN's energies, in the same gap, has (+1/0) at 0.05 eV; (0/−2) at 4.50 eV. That study's energy at a charge of +1 isn't plain r²SCAN's, whose self-interaction tends to spread a carrier. The trapped hole's energy is taken from its orbital, as calculated in the same structure without that carrier. Not all of that study's levels are settled.", "At a charge of 0, it has 4 N at 1.95 to 1.99 Å, where Si had 4 N at 1.74 Å. At a charge of −2, it has 3 N at 2.16 to 2.22 Å, where Si had 4 N at 1.74 Å (of which 1 N is now 3.67 Å away), and lies 1.8 Å off the site. At a charge of −4, it has 3 N at 2.09 to 2.15 Å and 1 Si at 2.51 Å, where Si had 4 N at 1.74 Å (of which 1 N is now 2.77 Å away), and lies 0.5 Å off the site, and one N atom has moved 1.6 Å away from the defect's site.", "The defect's own relaxation in HSE06 gained 0.03 eV at +2, 0.01 eV at +1, 0.00 eV at 0, 0.01 eV at −1, 0.01 eV at −2, 0.01 eV at −3 and 0.02 eV at −4.", "That near the conduction-band bottom, and at so high a charge, (−2/−4) may not lie in the gap at all, given the error of the correction for the cell's size. The search stops at a charge of −4, though the defect may have room for more electrons. So a level may be missing where the Fermi level is high.", "In the study in r²SCAN, the last electron at a charge of −4 is bound hardly more deeply, if at all, than one that traps itself in the perfect crystal, which gains 0.35 eV with its self-interaction avoided. So it may belong or pass to the host, and that charge may not be stable. HSE06 often makes so wide a gap too narrow, by a few tenths of an eV or, in the widest, by over 2 eV, so levels may lie further from one edge or both than is given, and one just inside the true gap may be missed."], "on DD-RSH-CAM": ["Our DFT code then relaxed the perfect cell and eight of the defect's structures in DD-RSH-CAM, on the same lattice. The perfect cell's atoms moved by up to 0.02 Å, which gained 0.04 eV, and the defect's structures were given the same moves beforehand. The valence-band top and the gap of 7.26 eV are DD-RSH-CAM's by our DFT code for the crystal's own cell, whose atoms were relaxed likewise, but on a k-mesh and with its symmetry kept. That widened the gap by 0.02 eV. DD-RSH-CAM's share of exact exchange falls from 100% at short range to 25% at long range, which is the inverse of the crystal's electronic permittivity, and is half way between at 0.3 Å.", "The study in r²SCAN has these doubts. A hole traps itself beside it by 0.05 eV, and in the perfect crystal by perhaps 0.29 eV, so the defect hardly binds it, and the energy and levels at a charge of +1 aren't counted. The hybrid started only from its structures, so a level beside a charge of +1 isn't settled here either.", "At each structure's end our DFT code searched for a lower electronic state, with the net spin free. The atoms were held in that search, so it can miss a state that is lower only once they have moved. For the states that count it found none more than 0.03 eV lower.", "With r²SCAN, VASP also relaxed the states that are stable or nearly so in a larger supercell, of 168 atoms whose images lie 13.4 Å apart, and corrected them likewise. That changed their energies by −0.01 eV at +1, −0.02 eV at 0, −0.04 eV at −1, −0.09 eV at −2 and −0.10 eV at −4. DD-RSH-CAM wasn't run in that cell, and its energies at those charges are given the same changes. Any other charge takes the change of the nearest one that was repeated without a trapped carrier. Where its own hole is spread and not trapped, that state takes the change of the one without it.", "As the Fermi level rises through the gap, the defect's charge seems to go from +1 to 0, then −2, then −4. (+1/0) isn't settled, and came out 0.34 eV above the valence-band top and 6.93 eV below the conduction-band bottom. (0/−2) lies 5.31 eV above the valence-band top and 1.95 eV below the conduction-band bottom. It takes more than one electron at once (negative U), and there the charge −1 lies 0.62 eV higher. (−2/−4) lies 6.71 eV above the valence-band top and 0.55 eV below the conduction-band bottom. It takes more than one electron at once (negative U), and there the charge −3 lies 0.69 eV higher.", "Counting from the valence-band top, the study from r²SCAN's energies, in HSE06's gap of 6.1 eV, has (+1/0) at 0.05 eV; (0/−2) at 4.50 eV. That puts (+1/0) 6.08 eV and (0/−2) 1.64 eV below HSE06's conduction-band bottom. That study's energy at a charge of +1 isn't plain r²SCAN's, whose self-interaction tends to spread a carrier. The trapped hole's energy is taken from its orbital, as calculated in the same structure without that carrier. Not all of that study's levels are settled.", "At a charge of 0, it has 4 N at 1.94 to 1.99 Å, where Si had 4 N at 1.74 Å. At a charge of +1, with one unpaired electron and 70% of the atoms' spin on one N, it has 4 N at 1.93 to 2.06 Å, where Si had 4 N at 1.74 Å. At a charge of −2, it has 3 N at 2.14 to 2.20 Å, where Si had 4 N at 1.74 Å (of which 1 N is now 3.63 Å away), and lies 1.8 Å off the site. At a charge of −4, it has 3 N at 2.09 to 2.15 Å and 1 Si at 2.52 Å, where Si had 4 N at 1.74 Å (of which 1 N is now 2.78 Å away), and lies 0.5 Å off the site, and one N atom has moved 1.6 Å away from the defect's site.", "The defect's own relaxation in DD-RSH-CAM gained 0.04 eV at +2, 0.03 eV at +1, 0.01 eV at 0, 0.02 eV at −1, 0.02 eV at −2, 0.02 eV at −3 and 0.03 eV at −4.", "The following capture's numbers are only for information, and aren't settled, since its level isn't. At a charge of +1 the defect can capture an electron from the conduction-band bottom, which frees 6.93 eV. The atoms then move, by 1.6 amu^½ Å in mass-weighted distance, and give 0.96 eV to phonons, so the emission peaks at 5.96 eV. Of that relaxation, 0.24 eV is the correction for the cell's size, mostly for the ions' polarisation beyond it. The motion and its forces are only those within the cell. By the forces that set off that motion, the phonons' mean energy is 83 meV, and so the Huang–Rhys factor is 12. That makes the band 0.67 eV wide at half its height in the cold, and 0.69 eV at 300 K. The two states' parabolas cross 9.2 eV up, which is the classical barrier to capture without light. Any error in DD-RSH-CAM's gap passes into these energies.", "The search stops at a charge of −4, though the defect may have room for more electrons. So a level may be missing where the Fermi level is high.", "In the study in r²SCAN, the last electron at a charge of −4 is bound hardly more deeply, if at all, than one that traps itself in the perfect crystal, which gains 0.35 eV with its self-interaction avoided. So it may belong or pass to the host, and that charge may not be stable.", "The search can miss holes that are trapped on separate anions, and the hybrid was given a further start for them only where its notes say so, on one choice of atoms. So a state with several holes may lie lower than any here, by some tenths of an eV or more, which would move or add levels on the valence band's side."]}, "run_times": ["HSE06 single point, with a search for lower states, in our DFT code (84 atoms): 182 s on 8 vCPUs (AMD EPYC).", "HSE06 relaxation, with a search for lower states, in our DFT code, 9 runs (84 atoms): 106 to 547 s each on 8 vCPUs (AMD EPYC, Intel Xeon).", "HSE06 band edges of the host in our DFT code (28 atoms): 16 s on 16 vCPUs (AMD EPYC).", "HSE06 relaxation of the host's own cell in our DFT code (28 atoms): 45 s on 8 vCPUs (AMD EPYC).", "HSE06 band edges of the host in our DFT code (28 atoms): 135 s on 8 vCPUs (Intel Xeon).", "DD-RSH-CAM single point, with a search for lower states, in our DFT code, 2 runs (84 atoms): 124 to 237 s each on 8 vCPUs (AMD EPYC).", "DD-RSH-CAM relaxation, with a search for lower states, in our DFT code, 9 runs (84 atoms): 117 to 2,981 s each on 8 vCPUs (AMD EPYC, Intel Xeon).", "DD-RSH-CAM band edges of the host in our DFT code (28 atoms): 34 s on 16 vCPUs (AMD EPYC).", "DD-RSH-CAM relaxation of the host's own cell in our DFT code (28 atoms): 90 s on 8 vCPUs (AMD EPYC).", "DD-RSH-CAM band edges of the host in our DFT code (28 atoms): 92 s on 8 vCPUs (AMD EPYC).", "HSE06 single point of a reference in our DFT code, 2 runs (2 atoms): 13 to 26 s each on 8 vCPUs (AMD EPYC).", "r²SCAN single point, with a search for lower states, in our DFT code, 4 runs (84 atoms): 33 to 69 s each on 8 vCPUs (AMD EPYC, Intel Xeon).", "r²SCAN single point of a reference in our DFT code, 2 runs (2 atoms): 3 to 5 s each on 8 vCPUs (AMD EPYC).", "G₀W₀ of the host in our DFT code (28 atoms): 11 s on 16 vCPUs (AMD EPYC).", "G₀W₀ of a doped supercell in our DFT code, 2 runs (84 atoms): 73 to 202 s each on 16 vCPUs (Intel Xeon)."]}